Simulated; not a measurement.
{"property": "capture of carriers at a defect's level", "host": "α-Al₂O₃", "formula": "Al2O3", "space_group": "R-3c", "defect": "Si on a site of Al", "symbol": "Si_Al", "level": "(+1/0)", "series": ["Capture at the levels of Si_Al in α-Al₂O₃", "Capture at the (+1/0) level of Si_Al in α-Al₂O₃, alone and with a neighbouring defect", "Capture at the (+1/0) level of defects on a site of Al in α-Al₂O₃", "Capture at the (+1/0) level of Si on a cation's site, in several hosts"], "method": "Every value is calculated by DFT, and not measured, in our plane-wave PAW DFT code. Each is under its method's name: the screened hybrid HSE06; DD-r²SCAN, which is r²SCAN with a share of 1/ε∞ = 0.322 of unscreened exact exchange; the middle-range hybrid HISS; or plain r²SCAN, whose gap is too narrow. The cell has 190 sites, on r²SCAN's lattice, with one mean-value k-point and smooth cutoffs centred on 510 eV (HSE06 and HISS) and 540 eV (DD-r²SCAN and r²SCAN). Each charge's start came from a search of many sites, shapes and spins in r²SCAN and HSE06, on an earlier build. HSE06 relaxed those starts. To find two states that a downhill path joins, one charge's structure is then given the other charge and relaxed. Each method relaxed both states at those spins, and followed each along the line through the minima, with closed shells kept unpolarised. Lower electronic states were searched for at both minima's structures, and not at the other points. The points take a looser SCF tolerance than the default, which moved a test's energy by under 0.2 meV. Where the carrier leaves its orbital on the defect, the difference of the two curves is extended as a straight line. Levels have Kumagai and Oba's correction (Phys. Rev. B 89, 195205), and count from that method's own band edges. The ions beyond the cell are added, as a second vibration that a point charge displaces, to the relaxation energies, Huang–Rhys factors, light, barriers and cross-sections. Cross-sections follow Alkauskas, Yan and Van de Walle (Phys. Rev. B 90, 075202), on each method's anharmonic curves. All take HSE06's electron–phonon coupling with the bands within 26 meV of the edge, uncorrected for the cell's charge, and a point charge's Sommerfeld factor at HSE06's harmonic mean mass. That analysis is by our own code. There is no spin–orbit coupling, dispersion term, vibrational entropy or narrowing of the gap by vibrations.", "lab_check": {"result": "This kind missed most of the marks that were set before it was compared with measurements. Only its levels passed. The figures are HSE06's, mostly for Si, Ge and GaN, and no gate oxide or silicon nitride was checked.", "levels": "Passed in HSE06 and DD-r²SCAN, and missed in the other two. 55 of 57 were found, and missed by 0.13 eV on average (10% of the gap), and by up to 0.67. DD-r²SCAN's missed by 0.13, HISS's by 0.18 and r²SCAN's by 0.28. Differences within a host missed by 0.14 eV, which is 90% of their mean size, though those over 0.2 eV had the right sign in 93% of pairs. The only three in oxides (Ga₂O₃ and ZnO) were all about 0.4 eV too shallow (34 to 71% of their depth). HSE06's gaps of GaN and AlN are 8% too narrow, and the other hybrids' 5 to 16% too wide. Oxides' gaps may be further off.", "relaxation_energies": "Missed. 20 were too large by 0.17 eV on average (53% of the measured mean), as an offset and not a factor, and the other hybrids' were larger still. In GaN about 0.07 eV of that comes from how the measured ones are defined. Changes within a host were good to 28%, and those over 0.1 eV had the right sign in 96% of pairs. Ten phonon energies were 37% too low, largely as they leave out the ions beyond the cell.", "light": "Missed. All 16 energies were too low, by 0.45 eV on average (17%; DD-r²SCAN's missed by 12% and HISS's by 11%) and by up to 1.3 in ZnO, though changes over 0.2 eV within a host all had the right sign. Ten widths in GaN were within 11% on average, but their order was unreliable.", "cross_sections": "Missed badly. 30 of 44 got a value. The 16 that release under three times their relaxation energy were off by a median factor of 10, and by up to 10⁵. The other 14 were off by a median factor of about 6,000, and by up to 10¹⁰ or more, nearly all too low, as were all 7 at attractive centres.", "barriers": "Missed. The cross-sections' own had a value for only 11, which missed by 0.02 eV on average, or as much as their size. Of the 16 classical barriers on the curves, 8 were under 0.1 eV, and the rest were 0.12 to 2.3 eV. So a high barrier or a small cross-section here doesn't show that the real capture is slow."}, "known_error": "A random sample, of 69 levels of 25 defects, was repeated in HSE06 in a cell about twice as large, at one k-point. In gaps over 2 eV the levels moved by 0.3% of the gap on average, the relaxation energies by 1.5% of their mean and the barriers by 5% of theirs. In narrower gaps those were 1.3%, 7% and 27%, the last mostly in a few cases. Cross-sections typically moved under twofold, but at worst by over 10⁵ (in Ge). By the later, fuller set of those repeats, about one in nine distances between the minima, and one in seven Huang–Rhys factors, moved by 10% or more. Searching 26 crossings in all coordinates changed their barriers by about 20% of their mean, and lowered 5 by over 0.1 eV. In a small cell, VASP's HSE06 repeated 172 sums of the two relaxation energies to 0.3% of their mean in the wider gaps, and to 0.5% in the narrower. In one more it ended in another electronic state, and was 55% higher. A barrier that rests on an extended curve is rough. Searching 61 defects again, with three times the random moves, found a lower state at 7 of their 183 stable charges (4%).", "definitions": "Q is the mass-weighted distance along the straight line from the higher charge's minimum (x = 0) to the lower's (x = 1). A charge's relaxation energy is its energy at the other's structure above its own minimum. Its phonon energy is from the cell's curvature along Q about that minimum, and its Huang–Rhys factor counts the phonons in its relaxation. A barrier on the curves is the least classical energy at which the two states meet, with the carrier at its band's edge. Tunnelling or a crossing off the line can make a real activation energy far lower, and a repulsive centre's field adds to it. Marcus's is (released − λ)²/4λ, for the mean relaxation energy λ, where the two are within twofold. A capture is inverted if it releases more than the final charge's relaxation energy. Light's energies are vertical ones, between the level and that band's edge. They're given where they lie in the gap and both charges keep the carrier on the defect, and don't show that it glows. A width is at half height, for a Gaussian. It takes one vibration along the line for all those in the cell, and so is narrower than they would give wherever soft and stiff ones both take part. A cross-section is for direct capture by many phonons alone, into one final structure, and is the coefficient over √(3kT/m), with the density-of-states mass. It leaves out capture through excited or hydrogen-like states, other vibrations, Auger capture and light, so a real one can be far larger. The carrier is taken to be in its band, though many oxides trap holes by themselves. A host's atom between the sites, with an empty site beside it, has sometimes just swung aside by about 1 Å, with its bonds whole. A small v is a vacancy.", "notes_with_values_in_HSE06_unless_they_name_another_method": ["Some of these results are doubtful; see the notes after them."], "band_gap_eV": {"HSE06": 8.11, "DD-r²SCAN": 10.15, "HISS": 9.45, "r²SCAN": 7.15}, "level_above_valence_band_eV": {"HSE06": 7.65, "DD-r²SCAN": 8.7, "HISS": 8.39, "r²SCAN": 6.76}, "distance_between_the_minima_u½Å": {"HSE06": 2.98, "DD-r²SCAN": 3.3, "HISS": 3.26, "r²SCAN": 2.96}, "longest_move_of_an_atom_Å": {"HSE06": 0.33, "DD-r²SCAN": 0.37, "HISS": 0.37, "r²SCAN": 0.32}, "part_of_each_relaxation_energy_from_ions_beyond_the_cell_eV": 0.39, "states": [{"charge": 1, "net_spin_μB": 0, "structure_in_HSE06": "One Si lies on a 6-fold site of Al, with 6 O at 1.76 to 1.87 Å.", "relaxation_energy_eV": {"HSE06": 2.89, "DD-r²SCAN": 3.15, "HISS": 3.18, "r²SCAN": 2.81}, "phonon_energy_meV": {"HSE06": 62, "DD-r²SCAN": 61, "HISS": 62, "r²SCAN": 62}, "Huang_Rhys_factor": {"HSE06": 44.0, "DD-r²SCAN": 49.0, "HISS": 49.0, "r²SCAN": 43.0}}, {"charge": 0, "net_spin_μB": 1, "structure_in_HSE06": "One Si lies on a 6-fold site of Al, with 3 O at 1.73 Å.", "relaxation_is_a_rough_one_from_an_extended_curve_in": "HSE06, DD-r²SCAN, HISS and r²SCAN", "relaxation_energy_eV": {"HSE06": 2.2, "DD-r²SCAN": 2.99, "HISS": 2.98, "r²SCAN": 2.09}, "phonon_energy_meV": {"HSE06": 45, "DD-r²SCAN": 45, "HISS": 46, "r²SCAN": 45}, "Huang_Rhys_factor": {"HSE06": 44.0, "DD-r²SCAN": 61.0, "HISS": 60.0, "r²SCAN": 41.0}}], "electron_capture": {"reaction": "Si_Al(+1) + e⁻ → Si_Al(0)", "centre": "attractive", "energy_released_eV": {"HSE06": 0.46, "DD-r²SCAN": 1.45, "HISS": 1.05, "r²SCAN": 0.39}, "barrier_rests_on_an_extended_curve_in": "HSE06, DD-r²SCAN, HISS and r²SCAN", "Marcus's_barrier_eV": {"HSE06": 0.43, "DD-r²SCAN": 0.21, "HISS": 0.33, "r²SCAN": 0.43}, "absorbed_light_that_frees_the_carrier_eV": {"HSE06": 3.35, "DD-r²SCAN": 4.6, "HISS": 4.23, "r²SCAN": 3.2}, "doubts_on_the_cross_section": "An attractive centre often captures much faster through its hydrogen-like states.", "direct_multiphonon_cross_section_at_300_K_cm²": {"HSE06": 7e-19, "DD-r²SCAN": 1e-15, "HISS": 7.7e-18, "r²SCAN": 4.6e-19}, "its_range_among_the_hybrids_in_decades": 3.2, "in_HSE06": {"coupling_eV_per_u½Å": 0.21, "coupling_taken_at": "Si_Al(0)", "Sommerfeld_factor_at_300_K": 10.0, "coefficient_at_300_K_cm³_per_s": 1.3e-11, "cross_section_cm²": {"150 K": 1.2e-21, "450 K": 2.6e-17}, "its_activation_energy_near_300_K_eV": 0.25}}, "hole_capture": {"reaction": "Si_Al(0) + h⁺ → Si_Al(+1)", "centre": "neutral", "energy_released_eV": {"HSE06": 7.65, "DD-r²SCAN": 8.7, "HISS": 8.39, "r²SCAN": 6.76}, "barrier_on_the_curves_eV": {"HSE06": "over 2.5", "DD-r²SCAN": "over 2.5", "HISS": "over 2.5", "r²SCAN": "over 2.5"}, "Marcus's_barrier_eV": {"HSE06": "over 2.5", "DD-r²SCAN": "over 2.5", "HISS": 2.3, "r²SCAN": 1.9}, "emitted_light_eV": {"HSE06": 4.76, "DD-r²SCAN": 5.55, "HISS": 5.21, "r²SCAN": 3.95}, "its_width_at_0_K_eV": {"HSE06": 0.84, "DD-r²SCAN": 0.83, "HISS": 0.84, "r²SCAN": 0.83}, "direct_multiphonon_cross_section_at_300_K_cm²": {"HSE06": "under 1e-24", "DD-r²SCAN": "under 1e-24", "HISS": "under 1e-24", "r²SCAN": "under 1e-24"}, "in_HSE06": {"coupling_eV_per_u½Å": 0.015, "coupling_taken_at": "Si_Al(0)", "Sommerfeld_factor_at_300_K": 1.0}}, "agreement_between_methods": {"the_level_lies": {"in the gap's upper half": "HSE06, DD-r²SCAN, HISS and r²SCAN"}, "the_lower_barrier_on_the_curves_is": {"the electron's": "HSE06, DD-r²SCAN, HISS and r²SCAN"}, "the_electron's_capture_is": {"not inverted": "HSE06, DD-r²SCAN, HISS and r²SCAN"}, "the_hole's_capture_is": {"inverted": "HSE06, DD-r²SCAN, HISS and r²SCAN"}, "range_of_λ_among_the_hybrids_as_percent_of_its_mean": 18}, "atoms_in_HSE06": {"orbital_that_takes_the_carrier": "By Löwdin's projections at x = 0.5 and one k-point, which can make like atoms differ, it has 41% on Si1 (mostly s), 6% on O6 (mostly p), 6% on O4 (mostly p) and 6% on O5 (mostly p), and 6% on the half of the atoms that is furthest from the defect.", "bonds_and_near_distances_that_change_most_Å_from_+1_to_0": ["O6–Si1 1.867 → 2.328", "O5–Si1 1.867 → 2.328", "O4–Si1 1.867 → 2.328", "Al3–O3 2.098 → 1.981", "Al2–O1 2.098 → 1.981", "O2–Al1 2.098 → 1.981"], "columns": "atom | place at x = 0, in Å from the defect's middle | move to x = 1, in Å | moments at x = 0 and 1, in μB | Bader charges likewise", "nearest_atoms": ["Si1 | 0.00 0.00 0.00 | 0.00 0.00 0.33 | 0.00 0.43 | 3.30 2.49", "O1 | 0.84 -1.30 0.84 | 0.04 -0.04 0.13 | 0.00 0.05 | -1.71 -1.73", "O2 | 0.70 1.38 0.84 | 0.02 0.05 0.13 | 0.00 0.05 | -1.71 -1.73", "O3 | -1.55 -0.08 0.84 | -0.05 -0.01 0.13 | 0.00 0.05 | -1.71 -1.73", "O4 | 1.41 0.00 -1.23 | 0.17 -0.04 -0.16 | 0.00 0.09 | -1.71 -1.69", "O5 | -0.71 1.22 -1.23 | -0.05 0.17 -0.16 | 0.00 0.09 | -1.71 -1.69", "O6 | -0.70 -1.22 -1.23 | -0.12 -0.13 -0.16 | 0.00 0.09 | -1.71 -1.69", "Al1 | -0.02 2.76 2.24 | 0.02 0.00 0.00 | 0.00 0.01 | 2.59 2.59", "Al2 | 2.40 -1.36 2.24 | -0.01 -0.02 0.00 | 0.00 0.01 | 2.59 2.59", "Al3 | -2.38 -1.40 2.24 | -0.01 0.01 0.00 | 0.00 0.01 | 2.59 2.59"]}, "curves_in_HSE06": {"columns": "x | Q in u½Å | the cell's energy in eV above its own minimum, of Si_Al(+1) | of Si_Al(0). Brackets mark a point that the curve leaves out, as one charge's electrons are changing their state there or before it, and a dash one that wasn't obtained.", "points": ["-0.66 | -1.95 | 2.643 | (3.188)", "-0.51 | -1.51 | 1.437 | (1.990)", "-0.35 | -1.06 | 0.632 | (1.193)", "-0.21 | -0.62 | 0.196 | (0.757)", "0.00 | 0.00 | 0.000 | (0.547)", "0.25 | 0.74 | 0.220 | (0.638)", "0.50 | 1.49 | 0.775 | 0.481", "0.75 | 2.23 | 1.555 | 0.134", "1.00 | 2.98 | 2.497 | 0.000", "1.26 | 3.75 | 3.607 | 0.144", "1.53 | 4.55 | 4.899 | 0.594", "1.81 | 5.40 | 6.419 | 1.394", "2.12 | 6.31 | 8.213 | 2.595"]}, "host_crystal": {"primitive_cell_Å": ["-4.7596 0.0000 0.0000", "2.3798 -4.1219 0.0000", "-2.3798 1.3740 4.3321"], "supercell_matrix": [[-2, -3, -1], [0, 2, -1], [3, 0, -1]], "nearest_image_Å": 12.7, "means_over_directions_in_r²SCAN": {"optical_permittivity": 3.1, "static_permittivity": 10.1, "mean_longitudinal_optical_phonon_meV": 108}, "masses_of_one_band_and_valley_in_HSE06": {"electron": {"density_of_states": 0.38, "harmonic_mean": 0.38}, "hole": {"density_of_states": 2.1, "harmonic_mean": 0.9}}}, "notes_on_the_results": {"notes_with_values_in_HSE06_unless_they_name_another_method": ["Si_Al(0) is never the lowest charge (a negative U), by at least 0.62 eV: +1 and -1 are equal at 7.03 eV from the valence band's edge."]}, "run_times": ["HSE06 relaxation and search for lower electronic states in our DFT code, 3 runs (190 atoms): 17 to 19 s each on one H100.", "HSE06 in our DFT code: both charges' relaxations, the points of both curves, and the searches for lower electronic states (190 atoms): 137 s on one H100.", "HSE06 relaxation of the perfect supercell, and band edges in the primitive cell, in our DFT code (190 atoms): 22 s on one H200.", "HSE06 electron–phonon couplings with the band edges in our DFT code (190 atoms): 76 s on one H100.", "DD-r²SCAN in our DFT code: both charges' relaxations, the points of both curves, and the searches for lower electronic states (190 atoms): 184 s on one H100.", "DD-r²SCAN relaxation of the perfect supercell, and band edges in the primitive cell, in our DFT code (190 atoms): 14 s on one H200.", "HISS in our DFT code: both charges' relaxations, the points of both curves, and the searches for lower electronic states (190 atoms): 177 s on one H100.", "HISS relaxation of the perfect supercell, and band edges in the primitive cell, in our DFT code (190 atoms): 28 s on one H200.", "r²SCAN in our DFT code: both charges' relaxations, the points of both curves, and the searches for lower electronic states (190 atoms): 557 s on 32 vCPUs (AMD EPYC 9755).", "r²SCAN relaxation of the perfect supercell, and band edges in the primitive cell, in our DFT code (190 atoms): 12 s on 32 vCPUs (AMD EPYC)."]}